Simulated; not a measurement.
{"material": "ZrO2, as a (011) film at 0% biaxial strain", "wanted": "its permittivity, stiffness and piezoelectric constants", "series": ["ZrO2, in a cell of 32 formula units, as a film at 0% strain: the film's plane changes", "Fluorite oxides, in a cell of 32 formula units, as a (011) film at 0% strain: the host changes", "ZrO2, in a cell of 32 formula units, as a (011) film: the strain changes"], "method": "Plane-wave PAW DFT in our DFT code, at 0 K, in a neutral periodic cell of 32 formula units, Zr32O64, with a smooth cutoff centred at 570 eV (510 in HSE06). Structures were searched with the learned potential PET-MAD, and relaxed on the forces of r²SCAN+rVV10. The film is a bulk cell with no surfaces, whose plane is held at this strain from the same composition's stress-free polar phase (positive is tensile). It can stretch and shear out of that plane. The other phases are clamped to that plane, each in the lowest of the orientations that fit it best. One that wasn't found may last in an orientation that fits less well. Values in r²SCAN, PBEsol and LDA are each relaxed again in that functional, on its own lattice. Gaps are between the last filled and the first empty level on four k-points that include Γ, after a search for lower electronic states, and HSE06's are on the r²SCAN+rVV10 structures. Optical permittivities and Born charges are by perturbation theory, on k-points that our DFT code refines. The ions' harmonic response, the stiffness and the Berry phases are by finite differences on the k-point (¼, ¼, ¼).", "definitions": "Permittivities are relative and at fixed strain, stiffnesses are at fixed field, and piezoelectric constants are the proper ones. All are those of one domain, with no part from moving walls, hopping defects or a change of phase. Axes 1, 2 and 3 are x, y and z, which lie along or near each cell's a, b and c. In the polar phase a is the long axis, and c points along the polarisation as counted from the fluorite structure. The tetragonal phase has a cell like the fluorite's, and its fourfold axis is that of its largest shift, which is usually a. d33f is along the normal of the film, with the plane across it clamped. A mean is a third of the trace. Stiffnesses are the slopes of the stress in the strained state, and C13 is that of σ3. The effective polar frequency is that at which one vibration with all the Born charges' strength would give the ions' part of the permittivity. The shifts are means along axis 3, for a field or a strain along it, and linearity is tested only there. Coordinations are Hoppe's effective ones.", "known_errors": ["Mean errors of r²SCAN+rVV10 against measurements at room temperature, with marks that were set beforehand: monoclinic and polar fluorites' static permittivity, 17% on 4 values (mark 25%); bulk yttria-stabilised zirconia's static permittivity, 21% on 4 values (mark 20%) and 44% on 1 change with doping, which misses; doped tetragonal and cubic films' static permittivity, 41% on 6 values (mark 25%), which misses; yttria-stabilised zirconia's optical permittivity, 9% on 1 value (mark 10%).", "For HfO2 and its alloys alone, the sizes were off by these amounts: static permittivity −31 to +145% (8 values).", "For ZrO2 and its alloys alone, the sizes were off by these amounts: static permittivity −11 to +27% (6 values); optical permittivity +9% (1 value).", "Laboratories differ by up to about half on these permittivities. Stiffnesses, piezoelectric constants, strained films and uncompensated vacancies weren't checked against measurements.", "Against denser k-meshes, in one or two doped cells, the semilocal permittivities, stiffnesses and e33 moved by 0.2% at most, and the shears' e by under 2%, but the one k-point splits tetragonal HfO2's two equal principal values by up to 6%.", "In 16 polar cells VASP, along our DFT code's patterns of shifts, differed on average by 2.9% in the ions' part of ε33, 3.7% in e33 and 0.6% in C33.", "In 3 doped hafnias, the standard deviation between two or three quasi-random arrangements was 0 to 2% in the monoclinic phase's mean static permittivity, 1 to 5% in the polar one's, 18 to 39% in the tetragonal one's and 7 to 43% in e33.", "In 5 doped zirconias, the standard deviation between two or three quasi-random arrangements was 0 to 1% in the monoclinic phase's mean static permittivity, 1 to 10% in the polar one's, 2 to 7% in the tetragonal one's and 3 to 32% in e33."], "phases": {"polar orthorhombic (Pca2₁)": {"mean_static_permittivity": {"r²SCAN+rVV10": 25.0, "r²SCAN": 25.8, "PBEsol": 26.3, "LDA": 24.5}, "static_permittivity_normal_to_the_film": {"r²SCAN+rVV10": 26.8, "r²SCAN": 27.8, "PBEsol": 28.2, "LDA": 26.2}, "static_permittivity_11_22_33": {"r²SCAN+rVV10": [21.4, 26.9, 26.7], "r²SCAN": [21.9, 28.0, 27.6], "PBEsol": [22.6, 29.0, 27.4], "LDA": [21.3, 26.8, 25.5]}, "mean_optical_permittivity": {"r²SCAN+rVV10": 5.06, "r²SCAN": 5.04, "PBEsol": 5.52, "LDA": 5.5}, "e33_C_per_m2": {"r²SCAN+rVV10": -1.66, "r²SCAN": -1.49, "PBEsol": -1.57, "LDA": -1.78}, "e31_C_per_m2": {"r²SCAN+rVV10": -1.67, "r²SCAN": -1.94, "PBEsol": -1.57, "LDA": -1.21}, "e32_C_per_m2": {"r²SCAN+rVV10": -1.91, "r²SCAN": -1.91, "PBEsol": -1.81, "LDA": -1.72}, "e15_C_per_m2": {"r²SCAN+rVV10": -0.26, "r²SCAN": -0.31, "PBEsol": -0.26, "LDA": -0.19}, "e24_C_per_m2": {"r²SCAN+rVV10": 0.73, "r²SCAN": 0.74, "PBEsol": 0.78, "LDA": 0.77}, "d33f_pm_per_V": {"r²SCAN+rVV10": -2.15, "r²SCAN": -1.95, "PBEsol": -1.9, "LDA": -1.97}, "C11_C22_C33_GPa": {"r²SCAN+rVV10": [379, 389, 375], "r²SCAN": [357, 388, 381], "PBEsol": [368, 376, 364], "LDA": [405, 394, 373]}, "C23_C13_C12_GPa": {"r²SCAN+rVV10": [126, 111, 148], "r²SCAN": [126, 103, 137], "PBEsol": [126, 113, 147], "LDA": [133, 129, 167]}, "C44_C55_C66_GPa": {"r²SCAN+rVV10": [88, 90, 127], "r²SCAN": [86, 84, 122], "PBEsol": [82, 85, 121], "LDA": [87, 94, 132]}, "gap_eV": {"r²SCAN+rVV10": 4.4, "r²SCAN": 4.4, "PBEsol": 3.87, "LDA": 3.9, "HSE06": 5.52}, "lattice_constants_A": {"r²SCAN+rVV10": [5.271, 5.061, 5.083], "r²SCAN": [5.286, 5.071, 5.097], "PBEsol": [5.257, 5.05, 5.07], "LDA": [5.213, 5.016, 5.03]}, "what_explains_them_in_r²SCAN+rVV10": {"volume_per_cation_site_A3": 33.9, "density_g_per_cm3": 6.037, "by_element": {"Zr": {"coordination": 6.8, "bond_A": 2.147, "bader_charge_e": 2.69, "mean_born_charge_e": 5.38, "shift_against_O_pm_per_MV_per_cm": 0.88, "shift_against_O_pm_per_percent_of_strain": -1.2}, "O": {"coordination": 3.4, "bond_A": 2.145, "bader_charge_e": -1.35, "mean_born_charge_e": -2.69}}, "mean_stress_in_the_plane_GPa": 0.0, "anions'_mean_polar_shift_A": 0.289, "effective_polar_frequency_per_cm": 307, "ions'_part_of_the_permittivity_33": {"linear": 21.7, "between fields of ±1 MV/cm": 21.7}, "with_the_ions_clamped": {"e33_C_per_m2": 0.66, "C33_GPa": 423}, "ions'_part_of_e33_C_per_m2": {"linear": -2.32, "between strains of ±0.5%": -2.33}}}, "tetragonal (P4₂/nmc)": {"orientation": "It has its fourfold axis in the film's plane.", "mean_static_permittivity": {"r²SCAN+rVV10": 53.2, "r²SCAN": 61.5, "PBEsol": 57.9, "LDA": 45.6}, "static_permittivity_normal_to_the_film": {"r²SCAN+rVV10": 72.6, "r²SCAN": 85.5, "PBEsol": 78.5, "LDA": 58.6}, "static_permittivity's_principal_values": {"r²SCAN+rVV10": [17.8, 69.1, 72.6], "r²SCAN": [17.7, 81.5, 85.5], "PBEsol": [19.0, 76.3, 78.5], "LDA": [19.4, 58.6, 58.9]}, "mean_optical_permittivity": {"r²SCAN+rVV10": 5.08, "r²SCAN": 5.05, "PBEsol": 5.55, "LDA": 5.55}, "gap_eV": {"r²SCAN+rVV10": 4.65, "r²SCAN": 4.66, "PBEsol": 4.07, "LDA": 4.07, "HSE06": 5.75}, "lattice_constants_A": {"r²SCAN+rVV10": [5.271, 5.074, 5.074], "r²SCAN": [5.286, 5.086, 5.086], "PBEsol": [5.257, 5.061, 5.061], "LDA": [5.213, 5.021, 5.021]}, "share_of_Hf_and_Zr_with_eight_bonds_of_those_that_vacancies_allow": {"r²SCAN+rVV10": 1.0, "r²SCAN": 1.0, "PBEsol": 1.0, "LDA": 1.0}, "what_explains_them_in_r²SCAN+rVV10": {"volume_per_cation_site_A3": 33.92, "density_g_per_cm3": 6.032, "by_element": {"Zr": {"coordination": 6.4, "bond_A": 2.149, "bader_charge_e": 2.7, "mean_born_charge_e": 5.43, "shift_against_O_pm_per_MV_per_cm": 2.67}, "O": {"coordination": 3.2, "bond_A": 2.149, "bader_charge_e": -1.35, "mean_born_charge_e": -2.72}}, "mean_stress_in_the_plane_GPa": 1.8, "anions'_mean_tetragonal_shift_along_a_b_c_A": [0.29, 0.0, 0.0], "effective_polar_frequency_per_cm": 199, "ions'_part_of_the_permittivity_33": {"linear": 65.6, "between fields of ±1 MV/cm": 65.2}}}, "monoclinic (P2₁/c)": {"orientation": "It has its long axis (when stress-free) at about 45° to the film's normal, its twofold axis in the film's plane and the normal within its acute angle.", "mean_static_permittivity": {"r²SCAN+rVV10": 24.8, "r²SCAN": 25.9, "PBEsol": 25.7, "LDA": 23.6}, "static_permittivity_normal_to_the_film": {"r²SCAN+rVV10": 21.3, "r²SCAN": 21.9, "PBEsol": 22.2, "LDA": 20.7}, "static_permittivity's_principal_values": {"r²SCAN+rVV10": [17.6, 26.7, 30.1], "r²SCAN": [18.1, 28.1, 31.5], "PBEsol": [18.5, 27.5, 31.0], "LDA": [17.4, 25.0, 28.3]}, "mean_optical_permittivity": {"r²SCAN+rVV10": 4.89, "r²SCAN": 4.87, "PBEsol": 5.32, "LDA": 5.3}, "gap_eV": {"r²SCAN+rVV10": 4.45, "r²SCAN": 4.47, "PBEsol": 3.9, "LDA": 3.9, "HSE06": 5.52}, "lattice_constants_A": {"r²SCAN+rVV10": [5.271, 5.116, 5.417], "r²SCAN": [5.286, 5.127, 5.435], "PBEsol": [5.257, 5.107, 5.405], "LDA": [5.213, 5.075, 5.356]}, "what_explains_them_in_r²SCAN+rVV10": {"angles_deg": [85.8, 90.0, 90.0], "volume_per_cation_site_A3": 36.42, "density_g_per_cm3": 5.619, "by_element": {"Zr": {"coordination": 6.3, "bond_A": 2.149, "bader_charge_e": 2.69, "mean_born_charge_e": 5.34, "shift_against_O_pm_per_MV_per_cm": 0.57}, "O": {"coordination": 3.2, "bond_A": 2.152, "bader_charge_e": -1.34, "mean_born_charge_e": -2.67}}, "mean_stress_in_the_plane_GPa": 10.2, "effective_polar_frequency_per_cm": 300, "ions'_part_of_the_permittivity_33": {"linear": 13.6, "between fields of ±1 MV/cm": 13.6}}}}, "r²SCAN+rVV10_structure_of_the_polar_phase": {"cell_A": [[10.541, 0.0, 0.0], [0.0, 10.122, 0.0], [0.0, 0.0, 10.166]], "fractional_positions": {"Zr": "0.9846 0.9915 0.0001; 0.9846 0.9915 0.5001; 0.0154 0.7585 0.7501; 0.0154 0.7585 0.2501; 0.9846 0.4915 0.0001; 0.9846 0.4915 0.5001; 0.0154 0.2585 0.7501; 0.0154 0.2585 0.2501; 0.7654 0.9915 0.7501; 0.7654 0.9915 0.2501; 0.7346 0.7585 0.0001; 0.7346 0.7585 0.5001; 0.7654 0.4915 0.7501; 0.7654 0.4915 0.2501; 0.7346 0.2585 0.0001; 0.7346 0.2585 0.5001; 0.4846 0.9915 0.0001; 0.4846 0.9915 0.5001; 0.5154 0.7585 0.7501; 0.5154 0.7585 0.2501; 0.4846 0.4915 0.0001; 0.4846 0.4915 0.5001; 0.5154 0.2585 0.7501; 0.5154 0.2585 0.2501; 0.2654 0.9915 0.7501; 0.2654 0.9915 0.2501; 0.2346 0.7585 0.0001; 0.2346 0.7585 0.5001; 0.2654 0.4915 0.7501; 0.2654 0.4915 0.2501; 0.2346 0.2585 0.0001; 0.2346 0.2585 0.5001", "O": "0.8660 0.8559 0.8744; 0.8840 0.8559 0.6244; 0.8660 0.8559 0.3744; 0.8840 0.8559 0.1244; 0.9339 0.5898 0.8189; 0.8162 0.5898 0.5689; 0.9339 0.5898 0.3189; 0.8162 0.5898 0.0689; 0.8660 0.3559 0.8744; 0.8840 0.3559 0.6244; 0.8660 0.3559 0.3744; 0.8840 0.3559 0.1244; 0.9339 0.0898 0.8189; 0.8162 0.0898 0.5689; 0.9339 0.0898 0.3189; 0.8162 0.0898 0.0689; 0.6160 0.8941 0.8744; 0.6340 0.8941 0.6244; 0.6160 0.8941 0.3744; 0.6340 0.8941 0.1244; 0.6838 0.6602 0.8188; 0.5662 0.6602 0.5689; 0.6838 0.6602 0.3188; 0.5662 0.6602 0.0689; 0.6160 0.3941 0.8744; 0.6340 0.3941 0.6244; 0.6160 0.3941 0.3744; 0.6340 0.3941 0.1244; 0.6838 0.1602 0.8188; 0.5662 0.1602 0.5689; 0.6838 0.1602 0.3188; 0.5662 0.1602 0.0689; 0.3660 0.8559 0.8744; 0.3840 0.8559 0.6244; 0.3660 0.8559 0.3744; 0.3840 0.8559 0.1244; 0.4339 0.5898 0.8189; 0.3162 0.5898 0.5689; 0.4339 0.5898 0.3189; 0.3162 0.5898 0.0689; 0.3660 0.3559 0.8744; 0.3840 0.3559 0.6244; 0.3660 0.3559 0.3744; 0.3840 0.3559 0.1244; 0.4339 0.0898 0.8189; 0.3162 0.0898 0.5689; 0.4339 0.0898 0.3189; 0.3162 0.0898 0.0689; 0.1160 0.8941 0.8744; 0.1340 0.8941 0.6244; 0.1160 0.8941 0.3744; 0.1340 0.8941 0.1244; 0.1838 0.6602 0.8188; 0.0662 0.6602 0.5689; 0.1838 0.6602 0.3188; 0.0662 0.6602 0.0689; 0.1160 0.3941 0.8744; 0.1340 0.3941 0.6244; 0.1160 0.3941 0.3744; 0.1340 0.3941 0.1244; 0.1838 0.1602 0.8188; 0.0662 0.1602 0.5689; 0.1838 0.1602 0.3188; 0.0662 0.1602 0.0689"}}, "run_times": ["one phase's search with PET-MAD, and its r²SCAN+rVV10 relaxations in our DFT code, 3 runs (96 atoms): 53 to 91 s each on 4 vCPUs (AMD EPYC).", "one phase's r²SCAN+rVV10 relaxations in our DFT code as a clamped film, with starts and steps from PET-MAD, 3 runs (96 atoms): 62 to 139 s each on 8 vCPUs (AMD EPYC, Intel Xeon).", "r²SCAN+rVV10 relaxations and responses to fields and strains, for 3 phases, in our DFT code (96 atoms): 4,886 s on 16 vCPUs (AMD EPYC).", "the phases relaxed again in r²SCAN, in our DFT code, with steps from PET-MAD (96 atoms): 269 s on 8 vCPUs (Intel Xeon).", "r²SCAN relaxations and responses to fields and strains, for 3 phases, in our DFT code (96 atoms): 1,610 s on 16 vCPUs (AMD EPYC).", "the phases relaxed again in PBEsol, in our DFT code, with steps from PET-MAD (96 atoms): 290 s on 8 vCPUs (Intel Xeon).", "PBEsol relaxations and responses to fields and strains, for 3 phases, in our DFT code (96 atoms): 1,817 s on 16 vCPUs (Intel Xeon).", "the phases relaxed again in LDA, in our DFT code, with steps from PET-MAD (96 atoms): 98 s on 8 vCPUs (Intel Xeon).", "LDA relaxations and responses to fields and strains, for 3 phases, in our DFT code (96 atoms): 1,334 s on 16 vCPUs (Intel Xeon).", "HSE06 single points in our DFT code, with a search for lower electronic states (96 atoms): 727 s on 16 vCPUs (Intel Xeon)."]}